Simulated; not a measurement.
{"formula": "ScRuSbO6", "space_group": "P4_2nm", "property": "Mössbauer parameters", "of": {"nucleus": "121Sb"}, "method": {"name": "r²SCAN", "program": "dft", "known_error": "In our tests its isomer shifts missed 16 measured ones by 0.5 mm/s on average, and its quadrupole couplings missed 83 measured ones of various elements, three of them Sb's, by 10% in the median."}, "notes": ["The parameters are for atoms at rest. Velocities are for the γ ray of 37.13 keV. The coupling is eQVzz, for the ground level's tabulated quadrupole moment Q of −543 mb (Stone, IAEA, INDC(NDS)-0833, 2021).", "The hyperfine field rests on the calculated magnetic order, leaves out its orbital and dipolar parts, and isn't given as a value. At Sb in Pd₂MnSb it was 15% too large (Phys. Rev. C 13, OSTI 7362589).", "The isomer shift is against InSb, from the density at the nucleus by a straight line that is fitted to the measured shifts of 16 sites. In our tests that line put InSb itself at +0.47 mm/s, and not at zero. How well it ranks similar crystals hasn't been tested.", "Spin–orbit coupling is left out, which can move the gradients at and beside Sb. In our tests it moved some heavy elements' by next to nothing, and Bi's in Bi₂Se₃ by over half.", "The gradients are those of the magnetic state, whose order, uneven filling of the orbitals or slight distortion can give a site a gradient or an asymmetry that the structure's symmetry forbids.", "The remaining notes are on the crystal's structure and ground state.", "The magnetic orders were compared without spin–orbit coupling, which is strong on Ru, and can change which is lowest.", "r²SCAN can choose the wrong magnetic order, or give one to a crystal that really has none."], "caution": "The crystal's structure or ground state is in some doubt; see the notes after the results.", "values": {"sites": {"Sb": {"isomer_shift_mm_per_s": 7.08, "quadrupole_coupling_mm_per_s": -2.86, "Vzz_1e21_V_per_m2": 6.53, "asymmetry": 0.19, "Vzz_axis": "at right angles to c", "contact_hyperfine_field_T": null}}}, "structure": {"cell": {"a": 4.679, "c": 9.415}, "sites": [["Sc", "2a", 0, 0, 0], ["Ru", "2a", 0, 0, 0.3304], ["Sb", "2a", 0, 0, 0.664], ["O", "4c", 0.1866, 0.1866, 0.4956], ["O", "4c", 0.2004, 0.2004, 0.1661], ["O", "4c", 0.2017, 0.2017, 0.8235]], "relaxed_in": "r²SCAN", "starting_structure": "a calculated one from the Alexandria database"}, "ground_state": {"method": "r²SCAN", "program": "dft", "energy_above_hull_meV_per_atom": 39, "magnetic_order": "antiferromagnetic"}, "notes_on_the_results": {"notes": ["At Sb the calculation gives a contact hyperfine field of size 7.6 T.", "By Löwdin's projections, Sb's valence shell holds 1.03 s and 1.75 p electrons, of which the p orbital along the axis of Vzz holds 0.57 electrons, and the two across it 0.59 each on average. These counts move charge from anions to cations, so they compare only between sites with like neighbours, and to about 0.03 electron. In our tests an imbalance of under 0.2 electron followed the gradient poorly. In a few test crystals an s electron was worth about −19 mm/s of shift, and a p electron +1.", "The remaining notes are on the crystal's structure and ground state.", "Without a U, the gap in r²SCAN of a compound with moments on an open d shell can be several times too narrow."]}, "run_times": {"this_property": ["r²SCAN single point with electric field gradients (36 atoms, 100 k-points, spin-polarised): 45 s on 16 vCPUs (AMD EPYC).", "r²SCAN single point (36 atoms, 100 k-points, spin-polarised): 70 s on 16 vCPUs (AMD EPYC).", "Together these used 31 vCPU-minutes."]}}